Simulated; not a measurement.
{"formula": "CoBe12", "space_group": "I4/mmm", "property": "orbital make-up of the electronic states", "method": {"name": "r²SCAN, with Löwdin's projections of the states", "program": "our DFT code", "known_error": "In our tests on 61 crystals, our DFT code and VASP agreed within 0.05 eV on a centre and 1 point on a share nine times in ten, but another choice of orbitals often changes a share by 10 to 60% of itself, and typically moves a centre by 0.1 eV, or by 0.3 for an early metal's d and 0.7 for a metal's p."}, "notes": ["Our DFT code projects the states on free atoms' orbitals, made orthogonal by Löwdin's method, and our own script averages over energy, so counts and shares are approximate.", "A shell's centre is the mean energy of the middle 80% of its filled states, over all its element's atoms, and its marks are the means around their 10% and 90% points. Its count includes its share of the bonds, so a formally empty shell has one too.", "Energies are from the Fermi level, and states are counted down to −12 eV. A shell may have gaps between its marks, so its centre is a mean and needn't be a level. Weight in a distant band can pull a mark far out, and the centre too.", "Densities of states are of both spins, and are converged to about 5%, except beside narrow peaks and in dips. Those at the Fermi level are averaged over about 0.1 eV, so beside a steep edge they take in its tail.", "The remaining notes are on the crystal's structure and ground state.", "r²SCAN puts the magnetic metals Cr, Fe and Co too low in energy beside many of their compounds, so one that has been made can seem unstable, most of all where that element is among its competing phases."], "caution": "Some of these results are doubtful; see the notes after them.", "structure": {"cell": {"a": 7.144, "c": 4.075}, "sites": [["Co", "2a", 0, 0, 0], ["Be", "8f", 0.25, 0.25, 0.25], ["Be", "8i", 0.3449, 0, 0], ["Be", "8j", 0.2874, 0.5, 0]], "relaxed_in": "r²SCAN", "starting_structure": "a calculated one from the Materials Project"}, "values": {"filled_shells": {"Co 3d": {"electrons_per_atom": 7.9, "centre_eV": -2.0, "lower_mark_eV": -3.6, "upper_mark_eV": -0.9}}, "states_at_the_fermi_level_per_eV_per_atom": 0.15, "mean_states_per_eV_per_atom_in_ranges_from_the_fermi_level": {"−1.5 to 0 eV": 0.23, "−0.3 to 0 eV": 0.15, "0 to 0.3 eV": 0.16, "0 to 1.5 eV": 0.24}, "shares_at_the_fermi_level_percent": {"Co 3d": 28, "the rest": 72}, "states_at_the_fermi_level_per_eV_per_atom_of_its_element": {"Co 3d": 0.55}}, "ground_state": {"method": "r²SCAN", "program": "our DFT code", "energy_above_hull_meV_per_atom": 59, "magnetic_order": "none"}, "notes_on_the_results": {"notes": ["Within 1.5 eV of the Fermi level the density of states, per eV and atom and averaged over about 0.1 eV, is highest (0.46) at −1.30 eV. It stays above half of that from −1.93 to −1.02 eV, which reaches beyond those 1.5 eV. Within 1.5 eV of the Fermi level it is lowest (0.13) at −0.80 eV.", "The rest of the states lies in shells that aren't named, such as most elements' outer s, or in no orbital, as between the atoms. At the Fermi level it is so large that the named shells are a poor description. Most metals' empty p shells aren't projected on, so their neighbours' counts and shares take in part of that weight."]}, "run_times": {"this_property": ["Our DFT code, r²SCAN single point with density of states (13 atoms, 10×10×10 k-mesh, 19×19×19 k-mesh for the density of states): 14 s on 16 vCPUs (AMD EPYC)."]}}